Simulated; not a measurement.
{"formula": "Sr2Ti3O8", "space_group": "C2/m", "property": "core-level shift in X-ray photoemission", "of": {"line": "Sr 3d", "reference": "strontium, in space group 225"}, "method": {"name": "r²SCAN without spin–orbit coupling, with a core electron taken out of one atom in a supercell of 78 atoms, and the valence electrons relaxed (ΔSCF). Our own script subtracts the reference crystal's result", "program": "VASP 6.6.1, with our DFT code and pydefect 0.10.1 for a charged supercell's images", "known_error": "In our tests on 16 lines of oxides with a gap, 11 shifts were 0.4 to 1.5 eV above the measured ones, by 1.1 on average, and the others, which were Ti's and those of the narrow-gap Bi₂O₂Se, were up to 0.8 below them."}, "notes": ["The hole leaves the supercell charged. The screening part includes a correction of +0.47 eV for its periodic images, with the electrons' permittivity of 3.6 to 4.8 that our DFT code gives in r²SCAN.", "Counted from the valence band's top, as the known error's measurements of such crystals are too, a shift tells as much of that top as of the atom's charge. Counted from the Fermi level, as most spectra are, the line would lie higher by up to that top's real distance from the conduction band. The top is r²SCAN's, whose error differs between kinds of state, so a small shift between two crystals with unlike tops may be the functional's.", "A positive shift is a higher binding energy than the reference's. The initial-state part is from the level's depth in the ground state, and the screening part is positive where the hole is screened less well than in the reference. Satellites, vibrations and surfaces are left out.", "The level's depth is from the crystal's own cell, and the screening part from two runs of the supercell with the same settings, with the hole and without. There the hole's atom is a species of its own, and the others may have softer PAW files.", "The reference was calculated at its measured structure.", "The remaining notes are on the crystal's structure and ground state.", "In a wide-gap oxide of Ti, V, Nb, Ta, Mo or W, the gap in r²SCAN is typically 0 to 15% below the measured edge of absorption, by our tests."], "structure": {"cell": {"a": 11.724, "b": 6.137, "c": 5.12, "beta": 110.07}, "sites": [["Sr", "4i", 0.2758, 0, 0.832], ["Ti", "2a", 0, 0, 0], ["Ti", "4h", 0, 0.2652, 0.5], ["O", "4i", 0.0947, 0, 0.3994], ["O", "4i", 0.3988, 0, 0.5316], ["O", "8j", 0.0961, 0.2176, 0.8861]], "relaxed_in": "r²SCAN", "starting_structure": "a calculated one, made by putting other elements into a structure from the Materials Project or the Crystallography Open Database and relaxing it with the learned potential PET-OMat"}, "values": {"binding_energy_from_the_valence_band_top_eV": 130.59, "binding_energy_shift_eV": -3.61, "initial_state_part_eV": -5.3, "screening_part_eV": 1.69, "counted_from": "the valence band's top", "reference_counted_from": "the Fermi level"}, "ground_state": {"method": "r²SCAN", "program": "our DFT code", "energy_above_hull_meV_per_atom": 46, "magnetic_order": "none"}, "run_times": {"this_property": ["Our DFT code, r²SCAN DFPT permittivity and Born charges with their ground state (13 atoms, 60 k-points, further k-points of its own for the field's response): 15 s on 16 vCPUs (AMD EPYC).", "pydefect, image-charge correction: 2 s on 4 vCPUs (AMD EPYC).", "Its runs, timed or not, include those on its reference."]}}